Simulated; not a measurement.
{"formula": "Sr5As3H", "space_group": "P6_3/mcm", "property": "surface energy and band edges", "of": {"face": "(1 0 -1 1)", "terminations": ["Sr2H, with As at 0.74 Å beneath it as cut", "As, with Sr at 0.13 Å beneath it as cut"]}, "method": {"name": "r²SCAN+rVV10 on a slab", "program": "dft"}, "notes": ["The cut breaks 11.8 Sr–As (3.07 to 3.27 Å) and 3.2 Sr–H (2.84 Å) bonds per nm², besides 6.4 Sr–As (3.75 Å) contacts, for the two new faces together.", "The slab's two sides differ, so its energy and stress are their means, and any pair of numbers is in the order of the terminations.", "The slab is bare and stoichiometric. A learned potential (PET-OMat) chose its cut."], "caution": "Some of these results are doubtful; see the notes after them.", "values": {"mean_surface_energy_J_per_m2": null, "ionisation_energy_eV": null, "electron_affinity_eV": null}, "structure": {"cell": {"a": 8.932, "c": 7.053}, "sites": [["Sr", "4d", "1/3", "2/3", 0], ["Sr", "6g", 0.249, 0, 0.25], ["As", "6g", 0.6083, 0, 0.25], ["H", "2b", 0, 0, 0]], "relaxed_in": "r²SCAN+rVV10", "starting_structure": "a measured one from the Crystallography Open Database", "slab": {"atoms": 54, "thickness_A": 15.6, "surface_cell": {"a": 8.93, "b": 11.38, "gamma": 66.9}}}, "ground_state": {"method": "r²SCAN+rVV10", "program": "dft", "energy_above_hull_meV_per_atom": 0, "magnetic_order": "none"}, "notes_on_the_results": {"notes": ["As cut, the slab has an electric field inside, from a polar cut or from charge that passes between its sides, and it wasn't relaxed. Another termination of this face needn't have one. Such a field tilts a slab's levels, and makes its energy depend on its thickness. So its figures are unreliable, and none is given as a value.", "The remaining notes are on the crystal's structure and ground state.", "At its size, the gap in r²SCAN+rVV10 is typically 20 to 40% too narrow, by our tests, and can be under half the real one."], "on_the_method": {"known_error": "None applies, since it gives no value."}}, "run_times": {"this_property": ["The learned potential PET-OMat, first guess at the structure, which DFT may not use (18 atoms): 9 s on 4 vCPUs (AMD EPYC).", "The learned potential PET-OMat, screening and relaxations of candidate slabs, 3 runs (at most 128 atoms): from 1.7 min (1 face) to 7.5 min (12 faces) on 16 vCPUs (AMD EPYC), summing to 11 min.", "r²SCAN+rVV10 relaxation in a fixed cell, 6 runs (cell with vacuum): from 29 s (36 atoms, 6 k-points, 5 steps) to 2.0 min (108 atoms, 4 k-points, 5 steps) on 16 vCPUs (AMD EPYC), summing to 8.0 min.", "r²SCAN+rVV10 single point, 16 runs: from 15 s (72 atoms, 2 k-points, cell with vacuum) to 3.7 min (54 atoms, 35 k-points, cell with vacuum) on 16 vCPUs (AMD EPYC), summing to 18 min.", "r²SCAN+rVV10 single point, 2 runs (18 atoms): 18 s (30 k-points) and 42 s (80 k-points) on 4 vCPUs.", "r²SCAN+rVV10 single point with band energies, 3 runs (cell with vacuum): from 2.4 min (54 atoms, 16 k-points, bands at 20 k-points) to 5.0 min (108 atoms, 6 k-points, bands at 14 k-points) on 16 vCPUs (AMD EPYC), summing to 12 min.", "r²SCAN+rVV10 single point with band energies, 2 runs (18 atoms, bands at 1 k-point): 8 s (3×3×3 k-mesh) and 12 s (36 k-points) on 4 vCPUs.", "HSE06 single point with band energies (18 atoms, 36 k-points, bands at 1 k-point): 31 s on 16 vCPUs (AMD EPYC).", "HSE06 single point, 3 runs (cell with vacuum): from 82 s (36 atoms, 6 k-points) to 4.7 min (72 atoms, 2 k-points) on 16 vCPUs (AMD EPYC), summing to 8.3 min.", "Together these used 15 vCPU-hours.", "These runs were for 5 cuts of its faces together."]}}